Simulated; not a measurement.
{"formula": "BiMnS2Br", "space_group": "C2/m", "property": "band gap and magnetic moments under pressure", "method": {"name": "r²SCAN, from cells of slightly less and more volume with the shape and atoms relaxed, at 0 K", "program": "dft", "known_error": "In our tests of r²SCAN on nine mostly stiff crystals without moments, the gap's dE/d ln V was on average 1.0 eV from the measured one and its dE/dP 7 meV per GPa, though a soft crystal's error per GPa can be many times that, and those tests say nothing of a magnet's slopes."}, "notes": ["The slopes leave out spin–orbit coupling, which can change them.", "The remaining notes are on the crystal's structure and ground state.", "Without spin–orbit coupling, the gap in r²SCAN of a compound of Pb, Bi or Po can be far wider than the real one, as it is in PbTe and Bi₂Te₃.", "With spin–orbit coupling a gap in r²SCAN is usually too narrow, so it needn't be nearer the real one than the gap without.", "r²SCAN can choose the wrong magnetic order, or give one to a crystal that really has none."], "caution": "Some of these results are doubtful; see the notes after them.", "values": {"gap_slope_with_pressure_meV_per_GPa": -3.8, "gap_slope_with_log_volume_eV": 0.15, "least_direct_gap_slope_with_log_volume_eV": -0.57, "log_moment_slope_with_log_volume": 0.12, "hydrostatic_bulk_modulus_GPa": 40.5}, "structure": {"cell": {"a": 12.711, "b": 3.938, "c": 9.492, "beta": 91.71}, "sites": [["Bi", "4i", 0.287, 0, 0.1975], ["Mn", "2a", 0, 0, 0], ["Mn", "2c", 0, 0, 0.5], ["S", "4i", 0.0709, 0, 0.7552], ["S", "4i", 0.3629, 0, 0.9462], ["Br", "4i", 0.3652, 0, 0.5633]], "relaxed_in": "r²SCAN", "starting_structure": "a calculated one from the Materials Project"}, "ground_state": {"method": "r²SCAN", "program": "dft", "energy_above_hull_meV_per_atom": 0, "band_gap_eV": 1.78, "band_gap_with_spin_orbit_eV": 1.22, "magnetic_order": "antiferromagnetic"}, "notes_on_the_results": {"notes": ["With 2% less and more volume (steps of 0.02 in ln V), and the shape and atoms relaxed, in the same magnetic order, the pressure changes by +0.87 and −0.75 GPa, which is a bulk modulus of 40.5 GPa. Each 1% of volume changes a by 0.42%, b by 0.18% and c by 0.41%, and the angles too.", "The r²SCAN gap changes by −6 meV when squeezed and by 0 meV when stretched, so dE/d ln V is 0.15 eV and dE/dP is −3.8 meV per GPa. The two sides differ, so that slope is rough.", "The least direct gap changes by +9 meV when squeezed and by −13 meV when stretched, so its dE/d ln V is −0.57 eV and its dE/dP is 14.0 meV per GPa.", "The integral of the spin density's size, which is 0.96 μB per atom, changes by −0.24% when squeezed and by +0.22% when stretched, so d ln m/d ln V is 0.12.", "A slope of under 1 eV in the volume is within the method's error, so even its sign is unsure."]}, "run_times": {"this_property": ["r²SCAN relaxation in a fixed cell, 9 runs (20 atoms, 80 k-points, spin-polarised): from 34 s (3 steps) to 59 s (6 steps) on 16 vCPUs (AMD EPYC), summing to 7.4 min.", "r²SCAN single point with band energies, 3 runs (20 atoms, 80 k-points, bands at 45 k-points, spin-polarised): 23 to 31 s each on 16 vCPUs (AMD EPYC), summing to 80 s.", "Together these used 2.3 vCPU-hours."]}}